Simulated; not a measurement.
{"material": "amorphous SiO₂/largely crystalline HfO₂ with an oxide layer of 50% La and 50% Mo", "family": "dipole layers between amorphous silica and largely crystalline hafnia", "design": {"dopant": "La", "codopant": "Mo", "share": 50}, "added_cations_1e14_per_cm2": {"La": 3.63, "Mo": 3.63}, "method": "Learned potentials made this structure. NEP89 quenched the two films, and PET-MAD relaxed them, and then, with every mass set to 25 u, melted the middle of the stack at 5000 K, held it at 3200 K for 4.5 ps, cooled it to 1400 K in 9 ps and then to 100 K, and relaxed it. r²SCAN at 500 eV (PAW, Γ point, dipole correction) then relaxed it for up to 12 steps, towards 0.12 eV/Å. Atoms tagged 0 stayed where the potentials put them, and those tagged 2 moved as one body. The undoped stacks' and crystalline oxides' values were calculated beforehand in the DFT code, with the same PAW files. A threshold shift is the vacuum step of a blank, which is the same stack with a layer of HfO₂, less this stack's.", "check_against_measurements": "This method missed its check: for six elements, differences between mean shifts were 0.32 V off, where 0.25 was allowed and predicting no change gives 0.44. That supports a large change's direction, and not its size. The other quantities are unchecked. No measured shift was compared for Mo.", "limits": "There is no silicon channel, gate metal or fixed charge, and the layer was put at the interface by hand. The potentials have no explicit long-range electrostatics. PET-MAD's energies favour large dipoles more than r²SCAN's do, so it probably exaggerates differences between layers. The slab's free faces can set its gap. The melt's height is fixed by an assumed volume for each oxide, which the added thickness mostly repeats.", "note": "This is one small glass. Its step scatters from glass to glass by 0.6 to 1.2 V, depending on the layer, so only the mean of many is a prediction. A state's shares are as the DFT code divides it among the atoms, and another division would give other shares.", "zero_of_the_shifts": "The blank only adds HfO₂ to HfO₂, which should shift nothing, yet its vacuum step lies 0.26 ± 0.05 V from that of the stack with no layer, for an unknown cause. So the zero of these shifts is unsure by about that much, and those from the blank were mostly more negative than the measured ones.", "threshold_shift_of_all_cells_V": {"mean": -0.446, "standard_error": 0.066, "cells": 127, "mean_from_the_stack_with_no_layer": -0.179}, "r2SCAN": {"vacuum_step_hafnia_less_silica_eV": -1.265, "slab_gap_eV": 2.198, "highest_filled_state_shares": {"O": 0.95, "Si": 0.03, "Hf": 0.01, "La": 0.01, "Mo": 0.0}, "lowest_empty_state_shares": {"O": 0.36, "Si": 0.0, "Hf": 0.04, "La": 0.01, "Mo": 0.59}, "threshold_shift_V": -0.589, "largest_force_left_eV_per_angstrom": 0.25, "dopants": {"La": {"effective_coordination_number": 5.77, "oxygen_bond_angstrom": 2.461, "share_of_its_oxygens_on_Si": 0.26, "share_of_its_oxygens_on_Hf": 0.47}, "Mo": {"effective_coordination_number": 4.38, "oxygen_bond_angstrom": 1.811, "share_of_its_oxygens_on_Si": 0.0, "share_of_its_oxygens_on_Hf": 0.56}}, "Si_O_Si_bridges": 46, "oxygens_on_one_Si": 4, "O_O_bonds": 0}, "structure_from_the_learned_potentials": {"cell_angstrom": [10.5, 10.5, 30.0], "elements": "O O O O O O O O O O Si O O Si O Si O Si Si Si O O Si O Si Si O O O O O O O O O Si Si Si Si O O O O Si Si Si Si O O O O O O Si O Si Si Si O Si Si O O O Si O O O O O O O Hf O O Hf O O O Hf Hf O Hf O Hf Hf Hf Hf O Hf O O Hf O O O Hf Hf Hf O O O O O O O O O O O O Hf Hf O Hf Hf O O O Hf O O Hf O O O O O Hf O O O O O O Hf O O Hf O O O O Hf O O La La O O Mo O O O O Mo O O La O La O O O Mo O O O Mo O", "tags": "00000010100110011001011100111000000101111111001101010010101110101011111111121122221111221121212211222221111222121122121111112121212212212211222211111111111111111111111111", "positions_angstrom": [[5.554, 1.892, 6.142], [6.562, 4.452, 5.634], [10.26, 9.547, 7.579], [0.335, 1.472, 8.698], [4.855, 10.169, 7.506], [3.696, 0.195, 5.166], [5.908, 4.019, 11.422], [0.95, 10.071, 5.252], [0.94, 8.3, 12.093], [6.982, 8.707, 7.607], [5.445, 3.518, 6.436], [9.751, 2.291, 14.566], [4.631, 0.989, 11.308], [2.313, 3.588, 6.07], [0.058, 5.784, 7.845], [3.566, 7.1, 9.548], [9.16, 4.755, 14.821], [0.138, 5.9, 6.23], [1.889, 1.726, 8.302], [8.193, 9.386, 12.494], [4.656, 7.613, 8.412], [2.282, 6.35, 8.9], [9.559, 4.884, 13.275], [7.884, 3.762, 9.69], [2.177, 0.62, 5.626], [10.296, 10.442, 8.908], [5.884, 6.417, 12.557], [2.208, 0.097, 11.772], [7.745, 1.988, 11.505], [8.821, 9.131, 5.549], [3.919, 3.954, 5.978], [5.776, 3.847, 8.026], [0.394, 7.495, 5.881], [2.238, 0.575, 7.234], [6.264, 9.827, 5.366], [5.383, 10.033, 11.391], [7.304, 8.705, 5.994], [3.08, 1.371, 11.143], [0.836, 5.704, 9.268], [8.408, 4.392, 12.247], [8.99, 0.297, 9.837], [6.466, 5.9, 9.872], [4.598, 9.109, 12.426], [0.929, 3.387, 11.438], [7.601, 5.665, 6.076], [6.919, 4.729, 8.83], [9.094, 1.166, 11.223], [3.005, 8.419, 10.33], [7.612, 5.646, 7.698], [4.091, 6.037, 10.661], [9.173, 5.46, 5.63], [10.396, 2.129, 11.307], [2.057, 3.175, 7.617], [10.387, 9.056, 6.037], [0.787, 9.599, 9.848], [5.102, 0.3, 6.022], [5.575, 5.626, 11.216], [5.566, 8.991, 8.372], [0.985, 4.263, 10.059], [1.789, 9.197, 11.025], [7.456, 3.546, 11.268], [7.103, 7.134, 5.539], [6.888, 10.132, 11.975], [1.957, 2.213, 5.203], [10.124, 7.386, 11.683], [1.336, 4.87, 5.72], [5.666, 9.483, 9.889], [8.823, 8.313, 11.452], [2.379, 2.691, 11.803], [10.488, 6.596, 10.334], [2.85, 1.527, 9.558], [9.317, 0.11, 12.489], [8.822, 7.755, 15.434], [8.621, 3.794, 17.431], [8.259, 6.954, 21.113], [1.369, 7.203, 23.302], [6.575, 2.088, 19.444], [3.229, 4.036, 19.481], [8.369, 5.837, 24.778], [10.119, 4.538, 24.407], [4.871, 1.954, 23.305], [4.871, 5.834, 24.774], [9.943, 5.579, 20.704], [8.492, 1.709, 21.153], [1.401, 8.099, 19.514], [9.788, 10.398, 17.226], [6.617, 9.786, 24.404], [6.622, 4.541, 24.405], [4.958, 4.357, 21.195], [6.738, 0.387, 20.656], [6.618, 8.314, 23.012], [10.094, 6.945, 19.259], [1.368, 1.952, 23.306], [1.401, 6.575, 21.075], [1.368, 8.643, 24.827], [8.367, 0.585, 24.781], [4.903, 8.418, 19.307], [10.214, 0.342, 20.684], [10.117, 9.788, 24.405], [3.12, 3.063, 23.02], [10.119, 3.064, 23.019], [8.366, 8.643, 24.824], [4.872, 3.394, 24.831], [1.059, 0.499, 16.685], [5.808, 4.409, 18.901], [4.88, 6.978, 21.125], [9.747, 1.292, 18.919], [4.866, 0.584, 24.777], [10.119, 8.314, 23.015], [3.119, 8.315, 23.015], [2.406, 9.132, 14.853], [8.368, 7.202, 23.3], [3.289, 5.643, 20.726], [10.284, 9.416, 19.044], [4.868, 7.202, 23.3], [3.12, 4.538, 24.407], [1.397, 1.558, 21.128], [1.37, 5.833, 24.775], [9.896, 9.522, 15.303], [6.544, 5.643, 20.668], [2.806, 1.798, 15.104], [4.738, 1.839, 21.206], [8.354, 8.251, 19.365], [1.664, 8.122, 17.366], [8.37, 3.395, 24.831], [8.647, 8.502, 17.284], [10.116, 5.785, 22.819], [0.317, 6.927, 15.299], [8.369, 1.951, 23.307], [4.897, 9.849, 20.842], [1.368, 3.392, 24.834], [3.112, 0.536, 22.82], [7.0, 6.871, 15.645], [3.119, 5.787, 22.82], [10.115, 0.536, 22.822], [3.051, 0.384, 20.706], [4.869, 8.642, 24.828], [6.616, 0.536, 22.82], [8.722, 2.966, 19.318], [3.219, 6.957, 19.23], [1.366, 0.583, 24.779], [6.621, 5.786, 22.817], [6.622, 3.065, 23.017], [3.118, 9.789, 24.405], [8.472, 1.303, 16.577], [1.396, 9.484, 20.999], [0.799, 0.655, 14.253], [5.444, 5.962, 17.02], [9.738, 6.498, 12.98], [4.48, 4.085, 16.012], [4.798, 3.034, 19.696], [7.803, 8.67, 13.886], [8.452, 9.676, 20.845], [6.584, 6.971, 19.075], [3.275, 6.591, 15.443], [1.888, 7.648, 15.69], [0.478, 4.25, 12.727], [8.123, 4.459, 20.618], [3.356, 0.038, 16.959], [4.923, 2.62, 13.49], [5.365, 7.881, 14.089], [5.203, 1.13, 16.032], [10.408, 3.956, 19.782], [3.829, 1.637, 18.953], [4.49, 2.516, 15.116], [3.026, 9.557, 19.122], [4.721, 8.376, 17.305], [6.689, 9.548, 19.106], [8.535, 2.967, 15.764], [6.943, 3.116, 15.174]]}, "structure_after_r2SCAN": {"cell_angstrom": [10.5, 10.5, 30.0], "elements": "O O O O O O O O O O Si O O Si O Si O Si Si Si O O Si O Si Si O O O O O O O O O Si Si Si Si O O O O Si Si Si Si O O O O O O Si O Si Si Si O Si Si O O O Si O O O O O O O Hf O O Hf O O O Hf Hf O Hf O Hf Hf Hf Hf O Hf O O Hf O O O Hf Hf Hf O O O O O O O O O O O O Hf Hf O Hf Hf O O O Hf O O Hf O O O O O Hf O O O O O O Hf O O Hf O O O O Hf O O La La O O Mo O O O O Mo O O La O La O O O Mo O O O Mo O", "tags": "00000010100110011001011100111000000101111111001101010010101110101011111111121122221111221121212211222221111222121122121111112121212212212211222211111111111111111111111111", "positions_angstrom": [[5.554, 1.892, 6.142], [6.562, 4.452, 5.634], [10.26, 9.547, 7.579], [0.335, 1.472, 8.698], [4.855, 10.169, 7.506], [3.696, 0.195, 5.166], [6.004, 4.11, 11.532], [0.95, 10.071, 5.252], [1.014, 8.324, 12.08], [6.982, 8.707, 7.607], [5.445, 3.518, 6.436], [10.549, 2.204, 14.513], [4.72, 0.928, 11.206], [2.313, 3.588, 6.07], [0.058, 5.784, 7.845], [3.607, 7.055, 9.548], [9.361, 4.681, 14.752], [0.138, 5.9, 6.23], [1.889, 1.726, 8.302], [8.333, 9.339, 12.516], [4.656, 7.613, 8.412], [2.347, 6.274, 8.882], [9.715, 4.827, 13.207], [7.862, 3.735, 9.686], [2.177, 0.62, 5.626], [10.296, 10.442, 8.908], [6.019, 6.584, 12.528], [2.289, 0.083, 11.716], [7.798, 1.978, 11.528], [8.821, 9.131, 5.549], [3.919, 3.954, 5.978], [5.776, 3.847, 8.026], [0.394, 7.495, 5.881], [2.238, 0.575, 7.234], [6.264, 9.827, 5.366], [5.436, 9.955, 11.405], [7.304, 8.705, 5.994], [3.18, 1.348, 11.081], [0.892, 5.654, 9.24], [8.568, 4.366, 12.175], [9.016, 0.294, 9.867], [6.5, 5.908, 9.866], [4.572, 9.106, 12.426], [1.036, 3.352, 11.387], [7.601, 5.665, 6.076], [6.919, 4.729, 8.83], [9.161, 1.174, 11.247], [3.028, 8.392, 10.273], [7.612, 5.646, 7.698], [4.156, 6.045, 10.692], [9.173, 5.46, 5.63], [10.468, 2.126, 11.292], [2.057, 3.175, 7.617], [10.387, 9.056, 6.037], [0.815, 9.602, 9.824], [5.102, 0.3, 6.022], [5.666, 5.714, 11.26], [5.566, 8.991, 8.372], [1.041, 4.195, 9.986], [1.845, 9.19, 10.965], [7.506, 3.546, 11.284], [7.103, 7.134, 5.539], [6.913, 9.967, 12.127], [1.957, 2.213, 5.203], [10.222, 7.381, 11.657], [1.336, 4.87, 5.72], [5.77, 9.434, 9.901], [8.93, 8.306, 11.411], [2.493, 2.669, 11.745], [10.601, 6.55, 10.35], [2.892, 1.505, 9.514], [9.392, 0.11, 12.499], [9.224, 7.21, 15.134], [9.012, 3.215, 17.235], [8.776, 6.346, 20.874], [1.907, 6.583, 23.07], [7.097, 1.488, 19.196], [3.778, 3.446, 19.217], [8.906, 5.218, 24.546], [10.657, 3.918, 24.175], [5.409, 1.334, 23.073], [5.409, 5.215, 24.542], [10.465, 4.964, 20.472], [9.02, 1.113, 20.927], [1.924, 7.496, 19.316], [10.297, 9.748, 17.026], [7.155, 9.167, 24.172], [7.16, 3.922, 24.173], [5.487, 3.734, 20.984], [7.263, -0.208, 20.414], [7.155, 7.694, 22.78], [10.618, 6.339, 19.052], [1.906, 1.332, 23.074], [1.941, 5.949, 20.845], [1.906, 8.023, 24.595], [8.905, -0.035, 24.55], [5.436, 7.836, 19.058], [10.731, -0.263, 20.455], [10.655, 9.169, 24.173], [3.658, 2.444, 22.789], [10.657, 2.444, 22.787], [8.904, 8.024, 24.592], [5.41, 2.774, 24.599], [1.555, -0.078, 16.53], [6.352, 3.861, 18.705], [5.414, 6.362, 20.894], [10.164, 0.664, 18.672], [5.403, -0.035, 24.545], [10.657, 7.694, 22.783], [3.657, 7.696, 22.783], [3.022, 8.574, 14.766], [8.906, 6.582, 23.068], [3.821, 5.037, 20.479], [10.812, 8.816, 18.853], [5.406, 6.583, 23.068], [3.658, 3.918, 24.175], [1.926, 0.963, 20.888], [1.908, 5.214, 24.543], [10.44, 8.958, 15.095], [7.065, 5.052, 20.417], [3.331, 1.283, 14.975], [5.285, 1.234, 20.978], [8.88, 7.646, 19.139], [2.113, 7.555, 17.207], [8.908, 2.775, 24.6], [9.206, 7.875, 17.064], [10.654, 5.166, 22.587], [0.903, 6.41, 15.015], [8.907, 1.332, 23.075], [5.441, 9.238, 20.6], [1.906, 2.772, 24.602], [3.649, -0.084, 22.588], [7.34, 6.562, 15.414], [3.657, 5.167, 22.589], [10.652, -0.084, 22.59], [3.595, -0.196, 20.482], [5.406, 8.023, 24.596], [7.154, -0.083, 22.589], [9.213, 2.373, 19.108], [3.767, 6.356, 18.997], [1.904, -0.036, 24.547], [7.158, 5.167, 22.585], [7.16, 2.445, 22.786], [3.655, 9.17, 24.173], [9.104, 0.722, 16.195], [1.911, 8.882, 20.801], [1.244, 0.169, 14.17], [5.955, 5.358, 16.678], [9.828, 6.486, 12.973], [5.269, 3.141, 16.065], [5.335, 2.465, 19.473], [8.153, 8.574, 13.915], [8.977, 9.07, 20.63], [7.095, 6.396, 18.816], [3.789, 5.937, 15.389], [2.437, 7.057, 15.544], [0.641, 4.299, 12.624], [8.645, 3.862, 20.41], [3.815, -0.521, 16.826], [5.346, 2.282, 13.299], [5.725, 8.139, 14.161], [5.708, 0.13, 15.348], [10.917, 3.349, 19.53], [4.365, 1.014, 18.75], [5.069, 1.799, 14.886], [3.538, 8.948, 18.945], [5.196, 7.912, 17.065], [7.235, 8.972, 18.862], [9.109, 2.426, 15.564], [7.618, 2.444, 14.734]]}, "run_times": ["melt and quench of 2 cells with the learned potential PET-MAD, 64 runs (170 atoms): 2,538 to 6,444 s each on 4 vCPUs (AMD EPYC, Intel Xeon).", "r²SCAN relaxation, 128 runs (170 atoms): 143 to 1,009 s each on 16 vCPUs (AMD EPYC, Intel Xeon).", "HSE06 single point, 4 runs (170 atoms): 505 to 1,265 s each on 16 vCPUs (AMD EPYC, Intel Xeon)."]}